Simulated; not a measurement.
{"formula": "K2TcBr5Cl", "space_group": "I4mm", "property": "altermagnetism and spin splitting", "method": {"name": "r²SCAN+rVV10", "program": "dft", "known_error": "Its classing of a given order agreed with a second analysis for all 137 antiferromagnets in our tests, so it is as sure as the calculated order and structure."}, "notes": ["In the calculated order, spins are opposed in half of the Tc–Tc pairs at 7.19 Å and in all at 7.26 Å. The real crystal's pattern can be another.", "The remaining notes are on the crystal's structure and ground state.", "Without a U, the gap in r²SCAN+rVV10 of a compound with moments on an open d shell can be several times too narrow.", "r²SCAN+rVV10 can choose the wrong magnetic order, or give one to a crystal that really has none."], "values": {"is_altermagnet": false, "largest_spin_moment_within_a_sphere_μB": 2.07}, "structure": {"cell": {"a": 7.259, "c": 10.075}, "sites": [["K", "4b", 0, 0.5, 0], ["Tc", "2a", 0, 0, 0.2481], ["Br", "2a", 0, 0, 0.4963], ["Br", "8c", 0.245, 0.245, 0.2499], ["Cl", "2a", 0, 0, 0.0136]], "relaxed_in": "r²SCAN+rVV10", "starting_structure": "a calculated one from the Alexandria database"}, "ground_state": {"method": "r²SCAN+rVV10", "program": "dft", "energy_above_hull_meV_per_atom": 8, "magnetic_order": "antiferromagnetic"}, "notes_on_the_results": {"notes": ["It isn't an altermagnet, since a translation takes one spin's atoms to the other's, which makes the two spins' bands the same at every k-point. None of the orders that were searched is one."]}}